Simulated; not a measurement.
{"formula": "CaCu2In3", "space_group": "P6/mmm", "property": "plasma frequency and Fermi velocity", "method": {"name": "r²SCAN", "program": "The DFT code and BoltzTraP2 26.3.1", "known_error": "In our tests on 28 metals, its plasma frequencies missed the measured ones by 13% in the median and were mostly too high, most of all in the magnets Fe and FeSn, at 1.7 and 2.6 times the measured."}, "notes": ["BoltzTraP2 interpolated the bands from 360 irreducible k-points. The sums over the Fermi surface are at 300 K, without spin–orbit coupling. The plasma frequency is Drude's, unscreened. All electrons are taken to have one mean free path λ, which isn't calculated. Correlations that make electrons heavier are left out."], "values": {"plasma_frequency_eV": 5.81, "rms_fermi_velocity_1e5_m_per_s": 10.2, "resistivity_times_mean_free_path_1e-16_ohm_m2": 15.4, "lowest_plasma_frequency_eV": 5.67, "highest_plasma_frequency_eV": 5.88, "resistivity_times_mean_free_path_along_best_axis_1e-16_ohm_m2": 15.3, "resistivity_times_mean_free_path_along_worst_axis_1e-16_ohm_m2": 15.7}, "structure": {"cell": {"a": 5.875, "c": 4.244}, "sites": [["Ca", "1a", 0, 0, 0], ["Cu", "2c", "1/3", "2/3", 0], ["In", "3g", 0.5, 0, 0.5]], "relaxed_in": "r²SCAN", "starting_structure": "a calculated one from the Alexandria database"}, "ground_state": {"method": "r²SCAN", "program": "dft", "energy_above_hull_meV_per_atom": 117, "magnetic_order": "none"}, "notes_on_the_results": {"notes": ["The plasma frequency is 5.88 eV in the ab plane and 5.67 along c, with a root mean square of 5.81. On their own k-mesh, these sums have 0.26 states per eV and atom at the Fermi level.", "The resistivity times λ is 15.3 × 10⁻¹⁶ Ω m² in the ab plane and 15.7 along c, with a harmonic mean of 15.4."]}, "run_times": {"this_property": ["r²SCAN single point with band energies, 2 runs (6 atoms, 441 k-points): 11 s (bands at 60 k-points) and 11 s (bands at 144 k-points) on 4 vCPUs (Intel Xeon).", "r²SCAN single point with band energies, 3 runs (6 atoms, 441 k-points): from 7 s (bands at 360 k-points) to 15 s (bands at 320 k-points) on 16 vCPUs (Intel Xeon), summing to 34 s.", "BoltzTraP2, band interpolation and Boltzmann transport, 3 runs (6 atoms, 5 bands): from 7 s (60 irreducible k-points) to 15 s (360 irreducible k-points) on 4 vCPUs (AMD EPYC), summing to 30 s.", "Together these used 13 vCPU-minutes."]}}